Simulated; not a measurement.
{"formula": "Y3Mg2Ir2PtZn", "space_group": "Amm2", "property": "plasma frequency and Fermi velocity", "method": {"name": "r²SCAN", "program": "The DFT code and BoltzTraP2 26.3.1", "known_error": "In our tests on 28 metals, its plasma frequencies missed the measured ones by 13% in the median and were mostly too high, most of all in the magnets Fe and FeSn, at 1.7 and 2.6 times the measured."}, "notes": ["BoltzTraP2 interpolated the bands from 1343 irreducible k-points. The sums over the Fermi surface are at 300 K, without spin–orbit coupling. The plasma frequency is Drude's, unscreened. All electrons are taken to have one mean free path λ, which isn't calculated. Correlations that make electrons heavier are left out."], "values": {"plasma_frequency_eV": 3.17, "rms_fermi_velocity_1e5_m_per_s": 3.49, "resistivity_times_mean_free_path_1e-16_ohm_m2": 19.1, "lowest_plasma_frequency_eV": 2.82, "highest_plasma_frequency_eV": 3.76, "resistivity_times_mean_free_path_along_best_axis_1e-16_ohm_m2": 13.4, "resistivity_times_mean_free_path_along_worst_axis_1e-16_ohm_m2": 25.3}, "structure": {"cell": {"a": 3.971, "b": 12.562, "c": 7.253}, "sites": [["Y", "2a", 0, 0, 0], ["Y", "4d", 0, 0.2017, 0.3671], ["Mg", "4e", 0.5, 0.1221, 0.7003], ["Ir", "4e", 0.5, 0.1667, 0.0763], ["Pt", "2a", 0, 0, 0.5708], ["Zn", "2b", 0.5, 0, 0.3234]], "relaxed_in": "r²SCAN", "starting_structure": "a calculated one from the Open Quantum Materials Database"}, "ground_state": {"method": "r²SCAN", "program": "dft", "energy_above_hull_meV_per_atom": 4, "magnetic_order": "none"}, "notes_on_the_results": {"notes": ["The plasma frequency is 3.76 eV along a, 2.82 along b and 2.82 along c, with a root mean square of 3.17. On their own k-mesh, these sums have 0.63 states per eV and atom at the Fermi level.", "The resistivity times λ is 13.4 × 10⁻¹⁶ Ω m² along a, 23.2 along b and 25.3 along c, with a harmonic mean of 19.1."]}, "run_times": {"this_property": ["r²SCAN single point with band energies (9 atoms, 240 k-points, bands at 80 k-points): 41 s on 4 vCPUs (AMD EPYC).", "r²SCAN single point with band energies, 6 runs (9 atoms, 240 k-points): from 15 s (bands at 198 k-points) to 59 s (bands at 1,343 k-points) on 16 vCPUs (AMD EPYC), summing to 2.7 min.", "BoltzTraP2, band interpolation and Boltzmann transport, 4 runs (9 atoms, 6 bands): from 5 s (80 irreducible k-points) to 14 s (1,343 irreducible k-points) on 4 vCPUs (AMD EPYC), summing to 30 s.", "Together these used 48 vCPU-minutes."]}}